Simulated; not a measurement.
{"formula": "ZrGeMoO6", "space_group": "P4_2nm", "property": "band gap", "method": {"name": "HSE06, without phonons or spin–orbit coupling", "program": "dft", "known_error": "In our one test on a magnet of a 4d or 5d metal HSE06's gap was about 2 eV wider than the measured one, and in 44 magnetic insulators of 3d metals it missed by 0.7 eV on average."}, "notes": ["Whether the gap is direct is judged in the zone of the magnetic cell, which is twice as large as the crystal's primitive cell and folds its bands.", "An atomic sphere holds only a third to three quarters of a 4d or 5d ion's spin.", "The remaining notes are on the crystal's structure and ground state.", "The gap in r²SCAN+U may be too narrow, but a U on Mo or W can also open a gap in a crystal that is really a metal.", "r²SCAN+U can choose the wrong magnetic order, or give one to a crystal that really has none."], "caution": "Some of these results are doubtful; see the notes after them.", "values": {"band_gap_eV": 1.76, "gap_type": "indirect", "least_direct_gap_eV": 1.81, "sizes_of_the_largest_moments_within_atomic_spheres_μB": {"Mo": 1.08}}, "structure": {"cell": {"a": 4.662, "c": 9.286}, "sites": [["Zr", "2a", 0, 0, 0], ["Ge", "2a", 0, 0, 0.3377], ["Mo", "2a", 0, 0, 0.6719], ["O", "4c", 0.1856, 0.1856, 0.4945], ["O", "4c", 0.1943, 0.1943, 0.1827], ["O", "4c", 0.2125, 0.2125, 0.8356]], "relaxed_in": "r²SCAN+U (U = 2.7 eV on Mo)", "starting_structure": "a calculated one from the Alexandria database"}, "ground_state": {"method": "r²SCAN+U", "program": "dft", "energy_above_hull_meV_per_atom": 95, "band_gap_eV": 1.5, "magnetic_order": "antiferromagnetic"}, "notes_on_the_results": {"notes": ["HSE06 can hold up moments and open a false gap in a compound of a 4d or 5d metal that is really a metal, as many ruthenates and molybdates are."]}, "run_times": {"this_property": ["HSE06 single point with band energies, 2 runs (36 atoms, 32 k-points, bands at 6 k-points, spin-polarised): 60 to 91 s each on 32 vCPUs (AMD EPYC).", "PBEsol+U single point, 2 runs (36 atoms, 9 k-points, spin-polarised): 11 to 14 s each on 4 vCPUs (AMD EPYC).", "PBEsol+U search for the lowest filling of the orbitals (36 atoms, 9 k-points, spin-polarised, light settings): 93 s on 4 vCPUs (AMD EPYC).", "Together these used 88 vCPU-minutes."]}}